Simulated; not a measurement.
{"formula": "BaCuScSe3", "space_group": "Cmcm", "property": "spin–orbit splittings at the band edges", "method": {"name": "r²SCAN with spin–orbit coupling", "program": "dft", "known_error": "In our tests on 11 semiconductors with no atom heavier than tellurium, r²SCAN's split-off energies were typically 5% under the measured ones (in Carrier and Wei, arXiv:cond-mat/0403409), while its gaps are usually too narrow, and its spin splittings have had only one test against measurement (Sakano et al., arXiv:1205.3005)."}, "notes": ["The bands, and so the gap, were made self-consistent with spin–orbit coupling, with no atom moved.", "The crystal has an inversion, which with time reversal keeps every level twofold, so no band's spins are split.", "Coordinates of k are in the reciprocal axes of the conventional cell.", "The remaining notes are on the crystal's structure and ground state.", "r²SCAN puts Cu's and Ag's filled d levels too high, so such a compound's gap is typically 0.6 to 1.1 eV too narrow, and can close."], "values": {"r²SCAN_gap_without_the_coupling_eV": 0.87, "r²SCAN_gap_with_the_coupling_eV": 0.82, "valence_top_at": "Γ", "conduction_bottom_at": "zone-boundary point k = (0, 1, 0)", "valence_split_off_energy_eV": 0.23, "valence_spin_splitting_meV": 0, "valence_spin_splitting_coefficient_α_eV_Å": 0, "conduction_spin_splitting_meV": 0, "conduction_spin_splitting_coefficient_α_eV_Å": 0}, "structure": {"cell": {"a": 4.061, "b": 13.928, "c": 10.247}, "sites": [["Ba", "4c", 0, 0.2525, 0.25], ["Cu", "4c", 0, 0.5329, 0.25], ["Sc", "4a", 0, 0, 0], ["Se", "4c", 0, 0.9345, 0.25], ["Se", "8f", 0, 0.3709, 0.5532]], "relaxed_in": "r²SCAN", "starting_structure": "a calculated one, made by putting other elements into a structure from the Materials Project or the Crystallography Open Database and relaxing it with the learned potential PET-OMat"}, "ground_state": {"method": "r²SCAN", "program": "dft", "energy_above_hull_meV_per_atom": 0, "magnetic_order": "none"}, "notes_on_the_results": {"notes": ["Without the coupling, the valence edge at Γ has three levels within 288 meV. With it, the second pair of levels there lies 149 meV lower than the first, and the third 390 meV lower. That fits one threefold level which the crystal field has split, with a split-off energy of 230 meV, though the levels' orbitals weren't examined.", "Without the coupling, the conduction edge isn't a threefold level that lies clear of the other bands, so it gets no split-off energy."]}, "run_times": {"this_property": ["r²SCAN+SOC single point with band energies (12 atoms, 81 k-points, with a search for the band edges over many further k-points): 42 s on 16 vCPUs (AMD EPYC)."]}}